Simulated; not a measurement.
{"formula": "Co2HfGe", "space_group": "Cmcm", "property": "magnetic ordering temperature, exchange couplings and magnons", "method": {"name": "r²SCAN linear response, with a classical Monte Carlo", "program": "The DFT code and UppASD 6.0.2"}, "notes": ["The spins are turned slightly, with all the electrons free to relax, and the energy is mapped on E = −Σ J e·e over pairs of unit vectors, so a positive J favours parallel spins.", "The Curie–Weiss temperature is much rougher than an ordering temperature, and can have the wrong sign where couplings compete.", "A coupling's neighbours are the number of such pairs that an atom of its first site has, on average.", "With the same couplings, quantum spins S would have mean-field and Curie–Weiss temperatures (S + 1)/S times as large as these classical ones.", "The values leave out spin–orbit coupling.", "The remaining notes are on the crystal's structure and ground state.", "r²SCAN puts the magnetic metals Cr, Fe and Co too low in energy beside many of their compounds, so one that has been made can seem unstable, most of all where that element is among its competing phases.", "r²SCAN can choose the wrong magnetic order, or give one to a crystal that really has none."], "caution": "Some of these results are doubtful; see the notes after them.", "structure": {"cell": {"a": 3.213, "b": 10.235, "c": 6.902}, "sites": [["Co", "8f", 0, 0.1339, 0.0469], ["Hf", "4c", 0, 0.4679, 0.25], ["Ge", "4c", 0, 0.7415, 0.25]], "relaxed_in": "r²SCAN", "starting_structure": "a calculated one from the Alexandria database"}, "values": {"neel_temperature_K": 612, "mean_field_temperature_K": 870, "curie_weiss_temperature_K": -371, "model_keeps_the_order": true, "magnon_bandwidth_meV": 554, "fastest_magnon_speed_km_per_s": 130, "slowest_magnon_speed_km_per_s": 73, "mean_spins_with_what_they_induce_μB": {"Co": 1.09}, "chief_couplings": [{"pair": "Co–Co", "distance_Å": 2.81, "neighbours": 2, "spins": "opposed", "J_meV": -9.8}, {"pair": "Co–Co", "distance_Å": 2.94, "neighbours": 2, "spins": "opposed", "J_meV": -26.2}, {"pair": "Co–Co", "distance_Å": 3.21, "neighbours": 2, "spins": "parallel", "J_meV": 37.8}, {"pair": "Co–Co", "distance_Å": 4.1, "neighbours": 1, "spins": "opposed", "J_meV": -60.3}, {"pair": "Co–Co", "distance_Å": 4.27, "neighbours": 2, "spins": "opposed", "J_meV": -3.7}, {"pair": "Co–Co", "distance_Å": 4.27, "neighbours": 2, "spins": "opposed", "J_meV": -1.2}, {"pair": "Co–Co", "distance_Å": 6.05, "neighbours": 4, "spins": "opposed", "J_meV": -1.5}, {"pair": "Co–Co", "distance_Å": 6.9, "neighbours": 2, "spins": "parallel", "J_meV": -3.6}]}, "ground_state": {"method": "r²SCAN", "program": "dft", "energy_above_hull_meV_per_atom": 49, "magnetic_order": "antiferromagnetic"}, "notes_on_the_results": {"notes": ["In this calculation it is an insulator, with a gap of 0.22 eV. That is judged on a k-mesh, between whose points so narrow a gap may close.", "All of one atom's couplings add up to: Co +225 meV. In such a sum each counts as positive where it favours this order. The model fades them out between 7 and 14 Å, and each sum is of the faded ones, though the chief couplings are given whole. In the model, parallel spins lie 160 meV per spin above this order, with the structure held.", "In the model this order is stable against every small turn, so no spiral, canting or other order lies lower.", "The magnons are from linear spin-wave theory without anisotropy. The highest magnons lie above this calculation's gap of about 0.22 eV, though the theory assumes that they lie far below the electrons' own excitations. So their bandwidth may be far too high.", "The response is on a k-mesh of 300 points, with a smearing of 0.05 eV.", "The remaining notes are on the crystal's structure and ground state.", "Another structure of this formula, one built by analogy with a form of Co₂TiGe, in space group Fm-3m, lies 9 meV per atom below the crystal.", "Calculated moments can open a gap as narrow as this crystal's in one that is really a metal, as r²SCAN's do in TaSe₂, though a real gap may also be wider."]}, "run_times": {"this_property": ["r²SCAN single point (8 atoms, 120 k-points, spin-polarised, light settings): 20 s on 4 vCPUs (Intel Xeon).", "r²SCAN single point with exchange couplings (8 atoms, 300 k-points, spin-polarised): 2.3 min on 16 vCPUs (Intel Xeon).", "UppASD, classical Heisenberg Monte Carlo temperature scan with the model's ground state and spin waves (4 spins and 808 couplings per cell, supercells of some thousands of spins): 4.1 min on 2 vCPUs (AMD EPYC).", "Together these used 46 vCPU-minutes."]}}